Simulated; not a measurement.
{"material": "amorphous Ca₀.₇La₀.₃O₁.₁₅ on GaN", "family": "amorphous insulators on GaN and silicon carbide", "design": {"channel": "GaN", "host": "Ca", "guest": "La", "share": 0.3, "nitrogen": 0}, "what": "one cell of amorphous Ca₀.₇La₀.₃O₁.₁₅", "formula": "Ca33La14O54", "method": "Quenched from the melt with the learned potential PET-MAD, which also gave the vibrations, and relaxed with its cell in r²SCAN (our DFT code). The gap with vibrations is from one snapshot, so its difference from the gap at rest is noisy. A gap is at Γ. It passes over one filled level for every 20 anions, and up to as many empty ones that are spread over fewer than ten atoms. The optical permittivity is from r²SCAN in VASP.", "check_against_measurements": {"summary": "Barriers for holes were compared with 18 photoemission values from three groups, mostly of simple oxides on GaN. A change of insulator within one group's values was 0.63 eV off, against 1.03 eV for predicting no change, but among the metal oxides alone it was hardly better than predicting no change. Barriers for electrons failed the same check (1.6 eV off, no better than no change), and oxynitrides, the interface's own dipole and the other properties are unchecked.", "properties": {"barrier for holes": {"bar": "missed, with an error in a change of 0.63 eV, where 0.5 was allowed and predicting no change gives 1.03", "least_change_taken_as_resolved": "0.65 eV"}}, "failed": {"barrier for electrons": "an error in a change of 1.63 eV, against a bar of 0.50 and 1.60 for predicting no change"}}, "known_limit": "Against 12 measured cases on GaN and SiC, ten of this method's conduction edges were within about 0.8 eV, as often high as low. MgO's was about 3 eV too low, and that of an oxide of Al and Ti 1.5 eV too high. So a change in the barrier for electrons between insulators was no better than predicting none.", "caveats": ["By our own rule, a cell is partly crystallised if its cations' strongest Bragg peak is over half a perfect crystal's. Glassy ones have 0.15 to 0.4 of it, and some lie between.", "The hybrid's gaps of these glasses can miss those of real films by about 2 eV either way. Silica's is 9.9 eV against a measured 8.9 (Afanas'ev and Stesmans, 2000), and MgO's barriers on GaN are 2.3 eV for holes and 0.1 for electrons, against a measured 1.2 and 2.8 (Supardan and colleagues, 2019)."], "quench_ps": 13.8, "partly_crystallised": false, "density_g_cm3": 3.71, "optical_permittivity_zz": 3.359, "gap_ev": {"r2scan": 2.831, "hse06": 3.769, "dielectric_dependent_pbe0": 4.881, "dielectric_dependent_pbe0_with_vibrations": 4.825}, "cations": {"Ca": {"anions_around": 4.788, "median_bond_angstrom": 2.311}, "La": {"anions_around": 5.857, "median_bond_angstrom": 2.424}}, "largest_force_left_ev_angstrom": 0.053, "structure_from_learned_potential": {"lattice_angstrom": [[12.286, 0.0, 0.0], [0.0, 12.286, 0.0], [0.0, 0.0, 12.286]], "sites_fractional": [["O", 0.1668, 0.6211, 0.7122], ["Ca", 0.6631, 0.3423, 0.0729], ["Ca", 0.3081, 0.5887, 0.3678], ["La", 0.3045, 0.5828, 0.0848], ["Ca", 0.2366, 0.9054, 0.5297], ["O", 0.642, 0.296, 0.6245], ["O", 0.7299, 0.6989, 0.9407], ["Ca", 0.019, 0.6234, 0.2289], ["O", 0.9852, 0.9263, 0.8661], ["O", 0.2957, 0.1644, 0.2996], ["Ca", 0.202, 0.2877, 0.9384], ["O", 0.0639, 0.2314, 0.3252], ["O", 0.5277, 0.1369, 0.2174], ["O", 0.7169, 0.5251, 0.4347], ["La", 0.5835, 0.6999, 0.0585], ["Ca", 0.8757, 0.8057, 0.9472], ["O", 0.9539, 0.4662, 0.6366], ["O", 0.4123, 0.5014, 0.7005], ["Ca", 0.63, 0.6349, 0.7998], ["O", 0.4671, 0.0724, 0.7455], ["O", 0.3269, 0.0669, 0.5303], ["Ca", 0.1806, 0.1582, 0.4495], ["O", 0.4794, 0.6131, 0.438], ["La", 0.43, 0.0435, 0.3615], ["O", 0.077, 0.969, 0.625], ["O", 0.4569, 0.6377, 0.1878], ["La", 0.435, 0.4095, 0.8703], ["O", 0.8457, 0.0439, 0.4456], ["O", 0.2889, 0.8369, 0.6951], ["O", 0.1804, 0.6883, 0.1868], ["Ca", 0.0922, 0.5392, 0.8554], ["Ca", 0.1002, 0.7754, 0.0386], ["Ca", 0.283, 0.3943, 0.6041], ["O", 0.99, 0.7478, 0.5778], ["La", 0.4933, 0.1858, 0.5965], ["O", 0.3944, 0.9171, 0.2102], ["O", 0.4997, 0.9408, 0.9679], ["Ca", 0.5851, 0.5428, 0.2968], ["O", 0.6356, 0.838, 0.2095], ["Ca", 0.6893, 0.939, 0.4084], ["La", 0.5476, 0.4775, 0.5655], ["O", 0.2679, 0.455, 0.2281], ["O", 0.0902, 0.1509, 0.8113], ["O", 0.6024, 0.1128, 0.4513], ["Ca", 0.1475, 0.1029, 0.2119], ["Ca", 0.1046, 0.0422, 0.96], ["O", 0.9268, 0.7399, 0.1178], ["La", 0.9442, 0.314, 0.0514], ["Ca", 0.7596, 0.1706, 0.5507], ["Ca", 0.2209, 0.8525, 0.2654], ["O", 0.9606, 0.555, 0.3853], ["Ca", 0.4732, 0.7794, 0.3065], ["Ca", 0.4477, 0.9013, 0.7881], ["O", 0.9619, 0.4691, 0.1564], ["Ca", 0.9587, 0.0531, 0.7402], ["O", 0.8208, 0.8045, 0.4007], ["O", 0.3026, 0.7762, 0.4145], ["Ca", 0.0716, 0.5753, 0.5529], ["La", 0.0177, 0.31, 0.7139], ["O", 0.8037, 0.2954, 0.4239], ["O", 0.0059, 0.6915, 0.8951], ["O", 0.2851, 0.0434, 0.9056], ["O", 0.1662, 0.2487, 0.6083], ["Ca", 0.113, 0.4059, 0.3256], ["Ca", 0.8292, 0.4443, 0.3014], ["O", 0.5841, 0.2872, 0.9096], ["O", 0.1563, 0.9384, 0.1069], ["Ca", 0.7876, 0.7477, 0.2338], ["O", 0.5071, 0.7421, 0.7217], ["Ca", 0.6485, 0.2389, 0.3146], ["Ca", 0.5575, 0.9801, 0.133], ["La", 0.3882, 0.3015, 0.209], ["Ca", 0.8423, 0.5704, 0.0277], ["Ca", 0.8444, 0.6516, 0.4924], ["Ca", 0.8965, 0.1812, 0.3246], ["O", 0.3709, 0.2871, 0.0245], ["O", 0.4295, 0.338, 0.5129], ["O", 0.523, 0.8855, 0.4439], ["La", 0.2474, 0.1051, 0.7187], ["Ca", 0.3248, 0.9082, 0.0307], ["O", 0.2621, 0.4896, 0.9196], ["O", 0.042, 0.3721, 0.893], ["Ca", 0.7227, 0.3389, 0.7967], ["O", 0.7959, 0.4027, 0.9641], ["O", 0.2729, 0.7425, 0.9608], ["O", 0.2003, 0.484, 0.4663], ["O", 0.4925, 0.5908, 0.932], ["Ca", 0.4462, 0.7601, 0.548], ["La", 0.3377, 0.6592, 0.7914], ["O", 0.3369, 0.264, 0.7868], ["O", 0.0938, 0.1938, 0.0631], ["O", 0.8572, 0.209, 0.7047], ["La", 0.4549, 0.1385, 0.9195], ["O", 0.131, 0.9742, 0.3751], ["O", 0.6871, 0.5015, 0.6982], ["Ca", 0.7958, 0.4156, 0.5644], ["La", 0.9743, 0.9092, 0.4655], ["La", 0.0844, 0.7963, 0.7376], ["O", 0.7126, 0.5899, 0.1653], ["O", 0.796, 0.2661, 0.1863], ["O", 0.5638, 0.3772, 0.2304]]}, "structure_after_r2scan": {"lattice_angstrom": [[12.362, -0.149, -0.289], [-0.149, 12.463, 0.121], [-0.289, 0.121, 12.012]], "sites_fractional": [["O", 0.1629, 0.6373, 0.7021], ["Ca", 0.6681, 0.3541, 0.076], ["Ca", 0.3034, 0.5908, 0.3585], ["La", 0.3087, 0.5778, 0.0766], ["Ca", 0.2401, 0.9004, 0.5339], ["O", 0.638, 0.3021, 0.6255], ["O", 0.7356, 0.6926, 0.9359], ["Ca", 0.031, 0.6155, 0.2437], ["O", 0.9742, 0.9249, 0.8529], ["O", 0.2958, 0.1584, 0.2953], ["Ca", 0.1972, 0.2666, 0.9376], ["O", 0.065, 0.2156, 0.3166], ["O", 0.5294, 0.1284, 0.2118], ["O", 0.7112, 0.5275, 0.4431], ["La", 0.5938, 0.6912, 0.0572], ["Ca", 0.8805, 0.7993, 0.9448], ["O", 0.9664, 0.4751, 0.6499], ["O", 0.4088, 0.5103, 0.6882], ["Ca", 0.6233, 0.6339, 0.7969], ["O", 0.4637, 0.0821, 0.7519], ["O", 0.3309, 0.0607, 0.5299], ["Ca", 0.1827, 0.1455, 0.4469], ["O", 0.4811, 0.6135, 0.4306], ["La", 0.4314, 0.037, 0.3592], ["O", 0.0841, 0.9731, 0.6202], ["O", 0.4633, 0.6325, 0.1817], ["La", 0.4248, 0.412, 0.8633], ["O", 0.8524, 0.0518, 0.476], ["O", 0.2854, 0.8545, 0.7155], ["O", 0.1937, 0.6771, 0.1963], ["Ca", 0.0774, 0.5361, 0.831], ["Ca", 0.1067, 0.7598, 0.043], ["Ca", 0.2754, 0.3968, 0.5903], ["O", 0.9822, 0.7585, 0.5825], ["La", 0.4854, 0.1924, 0.5969], ["O", 0.3977, 0.9099, 0.209], ["O", 0.4943, 0.9522, 0.967], ["Ca", 0.5834, 0.5365, 0.2956], ["O", 0.6413, 0.82, 0.1981], ["Ca", 0.6921, 0.9491, 0.4306], ["La", 0.5459, 0.4764, 0.5616], ["O", 0.2802, 0.4461, 0.2239], ["O", 0.086, 0.1452, 0.8028], ["O", 0.6004, 0.1155, 0.4577], ["Ca", 0.1435, 0.0896, 0.2093], ["Ca", 0.0936, 0.0355, 0.9558], ["O", 0.9328, 0.7249, 0.1234], ["La", 0.9485, 0.3113, 0.0607], ["Ca", 0.7539, 0.1824, 0.5586], ["Ca", 0.2259, 0.846, 0.2659], ["O", 0.9267, 0.6039, 0.384], ["Ca", 0.484, 0.7728, 0.2996], ["Ca", 0.4575, 0.9086, 0.7843], ["O", 0.9808, 0.4526, 0.1871], ["Ca", 0.9524, 0.0515, 0.7198], ["O", 0.8088, 0.8197, 0.4114], ["O", 0.3044, 0.7728, 0.4225], ["Ca", 0.063, 0.5887, 0.5435], ["La", 0.0213, 0.3046, 0.7104], ["O", 0.8097, 0.3057, 0.4329], ["O", 0.0065, 0.6862, 0.8957], ["O", 0.2767, 0.066, 0.9196], ["O", 0.1634, 0.2468, 0.5968], ["Ca", 0.1279, 0.3847, 0.3053], ["Ca", 0.8272, 0.457, 0.3107], ["O", 0.581, 0.299, 0.912], ["O", 0.154, 0.927, 0.1007], ["Ca", 0.7998, 0.7332, 0.249], ["O", 0.5096, 0.7515, 0.721], ["Ca", 0.6528, 0.2325, 0.3101], ["Ca", 0.562, 0.9702, 0.1356], ["La", 0.3929, 0.2979, 0.2121], ["Ca", 0.8482, 0.5712, 0.0275], ["Ca", 0.8246, 0.6698, 0.5103], ["Ca", 0.8972, 0.1887, 0.3398], ["O", 0.3663, 0.2954, 0.0231], ["O", 0.4182, 0.3413, 0.5036], ["O", 0.5295, 0.8823, 0.4397], ["La", 0.2451, 0.1017, 0.7188], ["Ca", 0.3217, 0.9114, 0.0246], ["O", 0.2607, 0.5039, 0.9009], ["O", 0.0471, 0.3668, 0.8953], ["Ca", 0.7207, 0.3423, 0.8029], ["O", 0.8046, 0.4041, 0.9699], ["O", 0.2727, 0.742, 0.9625], ["O", 0.1793, 0.4937, 0.4482], ["O", 0.4898, 0.5894, 0.9275], ["Ca", 0.4537, 0.7534, 0.5414], ["La", 0.3338, 0.665, 0.7891], ["O", 0.3342, 0.2668, 0.7768], ["O", 0.0824, 0.1813, 0.0591], ["O", 0.8564, 0.217, 0.7122], ["La", 0.4551, 0.1466, 0.9286], ["O", 0.1341, 0.9639, 0.3704], ["O", 0.6893, 0.5064, 0.7005], ["Ca", 0.7989, 0.4249, 0.5757], ["La", 0.9744, 0.9114, 0.4634], ["La", 0.0853, 0.8033, 0.7421], ["O", 0.7203, 0.5747, 0.1682], ["O", 0.796, 0.2585, 0.1877], ["O", 0.5698, 0.3715, 0.2348]]}, "run_times": ["r²SCAN and HSE06 on the channel's crystal in our DFT code (4 atoms): 11 s on 16 vCPUs (Intel Xeon).", "melt, quench and vibrations of the glass with PET-MAD, 6 runs (101 atoms): 1,682 to 1,901 s each on 4 vCPUs (AMD EPYC).", "r²SCAN relaxation of the glass in our DFT code, 6 runs (101 atoms): 127 to 411 s each on 16 vCPUs (AMD EPYC, Intel Xeon).", "levels of the glass in our DFT code, once with HSE06 and twice with dielectric-dependent PBE0, 6 runs (101 atoms): 355 to 409 s each on 16 vCPUs (AMD EPYC).", "melt and quench of the insulator on the channel with PET-MAD, 10 runs (291 atoms): 1,106 to 3,880 s each on 16 vCPUs (AMD EPYC).", "r²SCAN relaxation of the stack in our DFT code, 10 runs (381 atoms): 609 to 1,574 s each on 16 vCPUs (AMD EPYC, Intel Xeon)."]}